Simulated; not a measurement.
{"formula": "Na2Ti3O7", "space_group": "P2_1/m", "property": "the band gap as a Kohn–Sham gap plus an explicit derivative discontinuity", "method": {"name": "the GLLB-SC potential, starting from the crystal as relaxed in r²SCAN", "program": "GPAW 26.7.0", "run_in": "GLLB-SC", "in_general": "Kuisma and colleagues' potential (2010) models exact exchange, and jumps when an electron is added. It runs self-consistently on the ground state's structure, in any antiferromagnetic order, without spin–orbit coupling. Against measured gaps (Tran and Blaha's list, 2017), at measured cells, ours err by 0.35 eV without bias for 29 common s–p semiconductors. They average 0.8 eV too high for 19 wide-gap insulators, and 0.9 too low for four copper(I) compounds. GPAW gives the levels and the discontinuity, and our own scripts find the band edges. Any check in JDFTx uses pseudopotentials from an atomic solver of our own, since it can't read GPAW's files."}, "values": {"band_gap_in_GLLB-SC_in_eV": 5.4, "excess_of_the_least_direct_gap_over_the_band_gap_in_GLLB-SC_in_eV": 0.03}, "structure": {"cell": {"a": 8.551, "b": 3.784, "c": 9.137, "beta": 101.72}, "sites": [["Na", "2e", -0.0015, 0.25, 0.1585], ["Na", "2e", 0.1811, 0.25, 0.5854], ["Ti", "2e", 0.5313, 0.25, 0.2802], ["Ti", "2e", 0.6473, 0.25, 0.985], ["Ti", "2e", 0.7496, 0.25, 0.6763], ["O", "2e", 0.3034, 0.25, 0.3171], ["O", "2e", 0.415, 0.25, 0.0436], ["O", "2e", 0.5153, 0.25, 0.7535], ["O", "2e", 0.6497, 0.25, 0.4626], ["O", "2e", 0.7189, 0.25, 0.1876], ["O", "2e", 0.8255, 0.25, 0.9087], ["O", "2e", 0.9445, 0.25, 0.6532]], "relaxed_in": "r²SCAN", "starting_structure": "a measured one from the Crystallography Open Database"}, "notes_on_the_results": {"notes": ["Band gap in GLLB-SC, by GPAW, on the structure that r²SCAN gave: 5.40 eV, indirect, from Γ to the zone-boundary point k = (0, 0, 0.5). The least direct gap is 5.43 eV, at Γ. Here k is in the reciprocal axes of the conventional cell.", "The Kohn–Sham levels lie 4.30 eV apart, and the derivative discontinuity raises the empty ones by 1.09 eV.", "Band gap in r²SCAN itself, by our DFT code in the ground state: 3.57 eV, indirect, from Γ to the zone-boundary point k = (0, 0, 0.5)."]}, "run_times": {"this_calculation": ["GPAW, GLLB-SC ground state and band-edge search (24 atoms, 36 k-points): 15 min on 16 vCPUs (Intel Xeon)."]}}